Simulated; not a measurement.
{"formula": "PaPu4O10", "space_group": "I4/m", "property": "relaxed structure and formation energy", "method": {"name": "r²SCAN+U (U = 1 eV on Pu)", "program": "dft", "known_error": "On 18 oxides and halides of Np and Pu in our tests, each left out of the fit of its elements' energies, it missed measured formation enthalpies by 0.04 eV per atom on average, but, partly against estimated enthalpies, it put some halides 0.05 to 0.27 too low."}, "notes": ["A learned potential took the relaxation's first steps, and DFT finished it. No distortion of lower symmetry was looked for, except any that an order of spins or orbitals brings, so the crystal may be unstable against one.", "The values with spin–orbit coupling rest on a further run, with no atom moved and the spins started along c. All the others leave it out.", "The hull is built from a list of measured and predicted phases of these elements, in the same method. Most of those were relaxed by a learned potential and then loosely by DFT, which in a few left the potential's cell as it was.", "The energies of the metals with a U, and of O₂, F₂ and Cl₂, each have a shift that is fitted to measured formation enthalpies.", "The density takes Pu's mass number as 244.", "The states at the Fermi level are averaged over about 0.1 eV.", "A label such as O1 counts that element's sites, in the structure's order.", "The formation energy is relative to tetragonal Pa, Pu's fitted energy and O₂'s fitted energy.", "Our list of phases has no other structure of this formula, so none was compared.", "Few compounds of Pa have been made, so a missing competing phase is likelier than usual.", "The moments on plutonium are the spins alone, without the orbital moment, which opposes the spin and is usually as large or larger. The real moments on plutonium, and their order, may be quite different, or they may vanish.", "Protactinium and plutonium have no stable isotopes, so this crystal is radioactive.", "The formation energy isn't corrected for spin–orbit coupling.", "r²SCAN+U can choose the wrong magnetic order, or give one to a crystal that really has none."], "caution": "Some of these results are doubtful; see the notes after them.", "values": {"formation_energy_eV_per_atom": -3.76, "energy_above_hull_meV_per_atom": 1, "band_gap_eV": 0.0, "states_at_fermi_level_per_eV_per_atom": 0.46, "unenhanced_sommerfeld_coefficient_mJ_per_K2_per_mol_of_atoms": 1.08, "density_g_per_cm3": 11.37, "volume_Å3_per_atom": 13.32, "magnetic_order": "ferromagnetic", "kind_of_order_is_decided_in_this_method": false, "net_moment_μB_per_formula_unit": 17.0, "band_gap_with_spin_orbit_eV": 0.0, "states_at_fermi_level_with_spin_orbit_per_eV_per_atom": 0.49, "dimensions_of_bonding": 3, "is_polar": false, "nearest_neighbours_Å": {"Pa–O": 2.3, "Pu–O": 2.34}, "neighbours": {"Pa": "8 O at 2.30 Å [PaO₈ cube]", "Pu": "8 O at 2.34 to 2.38 Å [PuO₈ cube]", "O1": "4 Pu at 2.34 Å", "O2": "1 Pa at 2.30 Å and 3 Pu (1 at 2.36, 1 at 2.37 and 1 at 2.38 Å)"}, "shortest_distances_of_other_pairs_Å": {"Pu–Pu": 3.82, "Pa–Pu": 3.84}, "lowest_mixture_of_other_formulas": [{"formula": "PaPu5O12", "space_group": "C2/m", "share_of_atoms": 0.6, "formation_energy_eV_per_atom": -3.737, "structure_is_by_analogy": true}, {"formula": "PaPu3O8", "space_group": "Cmmm", "share_of_atoms": 0.4, "formation_energy_eV_per_atom": -3.798, "structure_is_by_analogy": true}], "energy_above_that_mixture_meV_per_atom": 1}, "structure": {"cell": {"a": 8.591, "c": 5.413}, "sites": [["Pa", "2a", 0, 0, 0], ["Pu", "8h", 0.1992, 0.4007, 0], ["O", "4d", 0, 0.5, 0.25], ["O", "16i", 0.099, 0.1946, 0.2453]], "relaxed_in": "r²SCAN+U (U = 1 eV on Pu)", "before_relaxation": {"source": "a calculated one from the Alexandria database", "space_group": "I4/m", "cell": {"a": 8.562, "c": 5.411}, "sites": [["Pa", "2a", 0, 0, 0], ["Pu", "8h", 0.1986, 0.4011, 0], ["O", "4d", 0, 0.5, 0.25], ["O", "16i", 0.0996, 0.1959, 0.2463]]}}, "notes_on_the_results": {"notes": ["Through its 8 O, Pa shares edges with 12 Pu. Through its 8 O, Pu shares edges with 3 Pa and 9 Pu.", "The relaxed crystal is itself among the listed phases, one from Alexandria.", "The magnetic order is undecided, since the lowest states are too close to rank with confidence.", "An order of the f orbitals strains the crystal by up to 0.3% and shifts atoms by up to 0.02 Å, which is averaged out in the structure that is given. Before that averaging, half of Pu has 8 O at 2.32 to 2.40 Å and half has 8 O (2 at 2.35, 4 at 2.37 and 2 at 2.38 Å).", "Occupations of the f shells' natural orbitals, out of 1 for each spin, with U = 1 eV on Pu: half of Pu, majority 0.99 × 3, 0.98, 0.25, 0.18, 0.11 and minority 0.13, 0.06, 0.05, 0.04, 0.03 × 3; half of Pu, majority 0.99 × 3, 0.98, 0.40, 0.17, 0.09 and minority 0.12, 0.05, 0.04 × 2, 0.03 × 3. These 5f orbitals are found without spin–orbit coupling, which would mix them, so the real states are combinations of them.", "The electrons with a U may settle in several states, and this is the lowest that a search found in this cell. The orbitals with a U have less symmetry than the starting structure, and the atoms were free to follow.", "Its Fermi level lies about 0.2 eV above a gap of about 0.9 eV, with 1 electron between them for every 15 atoms. r²SCAN puts the filled 5f levels of protactinium too high and the empty ones too low, which can close a gap, and then makes its magnetic order unreliable. Such salts are usually insulators, so the real crystal may well have a gap."]}, "run_times": {"relaxation_and_ground_state": ["The learned potential PET-OMat, first guess at the structure, which DFT may not use (15 atoms): 9 s on 4 vCPUs (AMD EPYC).", "r²SCAN+U single point, 4 runs (15 atoms, spin-polarised): from 50 s to 3.5 min (both of those: 45 k-points) on 4 vCPUs (Intel Xeon), summing to 6.5 min.", "r²SCAN+U single point, 42 runs (spin-polarised): from 52 s (15 atoms, 60 k-points) to 24 min (30 atoms, 75 k-points, light settings) on 16 vCPUs, summing to 2.6 h.", "r²SCAN+U single point (60 atoms, 160 k-points, spin-polarised): 11 min on 32 vCPUs (AMD EPYC).", "r²SCAN+U search for the lowest filling of the orbitals, 3 runs (15 atoms, 3×3×3 k-mesh, spin-polarised, light settings): 83 s to 11 min each on 4 vCPUs (Intel Xeon), summing to 21 min.", "r²SCAN+U relaxation, 6 runs (spin-polarised): from 13 min (15 atoms, 252 k-points, 14 steps) to 31 min (15 atoms, 256 k-points, 13 steps) on 16 vCPUs, summing to 1.9 h.", "r²SCAN+U relaxation, 2 runs (spin-polarised): 13 min (30 atoms, 320 k-points, 2 steps) and 2.2 h (60 atoms, 64 k-points, 6 steps) on 32 vCPUs.", "r²SCAN+U relaxation, with its SCF unconverged (60 atoms, 64 k-points, spin-polarised): 7.9 min on 32 vCPUs (Intel Xeon).", "r²SCAN+U single point with band energies, 4 runs (15 atoms, 640 k-points, spin-polarised): from 4.9 min (bands at 15 k-points) to 7.9 min (bands at 302 k-points) on 16 vCPUs (Intel Xeon), summing to 26 min.", "r²SCAN+U single point with density of states (15 atoms, 150 k-points, 1,200-point k-mesh for the density of states, spin-polarised): 3.4 min on 16 vCPUs (Intel Xeon).", "r²SCAN+U+SOC single point with density of states, with its SCF unconverged (15 atoms, 150 k-points, 1,200-point k-mesh for the density of states): 20 min on 16 vCPUs (Intel Xeon).", "r²SCAN+U+SOC single point with density of states (15 atoms, 150 k-points, 1,200-point k-mesh for the density of states): 56 min on 32 vCPUs (Intel Xeon).", "Together these used 204 vCPU-hours."]}}